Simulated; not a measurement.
{"formula": "CsRbTlCl3", "space_group": "P2_1/m", "property": "spin–orbit splittings at the band edges", "method": {"name": "r²SCAN with spin–orbit coupling", "program": "dft", "known_error": "In our tests on 11 semiconductors with no atom heavier than tellurium, r²SCAN's split-off energies were typically 5% under the measured ones (in Carrier and Wei, arXiv:cond-mat/0403409), while its gaps are usually too narrow, and its spin splittings have had only one test against measurement (Sakano et al., arXiv:1205.3005)."}, "notes": ["The bands, and so the gap, were made self-consistent with spin–orbit coupling, with no atom moved.", "The crystal has an inversion, which with time reversal keeps every level twofold, so no band's spins are split.", "Coordinates of k are in the reciprocal axes of the conventional cell.", "The remaining notes are on the crystal's structure and ground state.", "Without spin–orbit coupling, the gap in r²SCAN+rVV10 of a halide of Tl or Pb is typically about 10% too narrow.", "With spin–orbit coupling a gap in r²SCAN+rVV10 is usually too narrow, so it needn't be nearer the real one than the gap without."], "structure": {"cell": {"a": 8.143, "b": 4.492, "c": 12.113, "beta": 103.03}, "sites": [["Cs", "2e", 0.1572, 0.25, 0.1948], ["Rb", "2e", 0.7353, 0.25, 0.4488], ["Tl", "2e", 0.3675, 0.25, 0.862], ["Cl", "2e", 0.0585, 0.25, 0.667], ["Cl", "2e", 0.5468, 0.25, 0.6575], ["Cl", "2e", 0.7658, 0.25, 0.0106]], "relaxed_in": "r²SCAN+rVV10", "starting_structure": "a calculated one from the Alexandria database"}, "values": {"r²SCAN_gap_without_the_coupling_eV": 3.77, "r²SCAN_gap_with_the_coupling_eV": 3.6, "valence_top_at": "near k = (0.17, 0.38, −0.42)", "conduction_bottom_at": "near k = (0.5, 0.47, 0)", "valence_spin_splitting_meV": 0, "valence_spin_splitting_coefficient_α_eV_Å": 0, "conduction_spin_splitting_meV": 0, "conduction_spin_splitting_coefficient_α_eV_Å": 0}, "ground_state": {"method": "r²SCAN+rVV10", "program": "dft", "energy_above_hull_meV_per_atom": 42, "magnetic_order": "none"}, "notes_on_the_results": {"notes": ["Without the coupling, neither edge is a threefold level that lies clear of the other bands, so no split-off energy is given."]}, "run_times": {"this_property": ["r²SCAN single point, 2 runs (12 atoms): 11 s (24 k-points) and 41 s (100 k-points) on 4 vCPUs (Intel Xeon).", "r²SCAN single point with band energies, 4 runs (12 atoms, 24 k-points): from 9 s (bands at 39 k-points) to 16 s (bands at 59 k-points) on 16 vCPUs (Intel Xeon), summing to 50 s.", "r²SCAN single point with band energies, 2 runs (12 atoms, 24 k-points): 11 s (bands at 8 k-points) and 16 s (bands at 25 k-points) on 4 vCPUs (Intel Xeon).", "r²SCAN+SOC single point with band energies (12 atoms, 24 k-points, with a search for the band edges over many further k-points): 35 s on 16 vCPUs (Intel Xeon).", "Together these used 28 vCPU-minutes."]}}